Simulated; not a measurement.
{"formula": "Y3FeIn3Ge2", "space_group": "P-62m", "property": "electric field gradients and quadrupole couplings", "method": {"name": "r²SCAN", "program": "dft", "known_error": "In our tests on 74 crystals, none a known magnet or with a U, 83 quadrupole couplings lay typically 10% from the measured ones, but small ones can be far off, and in four salts with nearly degenerate d orbitals Fe's Mössbauer splittings were mostly 1.6 to 3 times too large."}, "notes": ["The gradients are for atoms at rest. Vzz is the tensor's principal value of largest size. A coupling is the size of eQVzz/h, for the isotope's tabulated quadrupole moment Q (Stone, IAEA, INDC(NDS)-0833, 2021).", "Spin–orbit coupling is left out, which can move the gradients at and beside In. In our tests it moved some heavy elements' by next to nothing, and Bi's in Bi₂Se₃ by over half.", "The gradients are those of the magnetic state, whose order, uneven filling of the orbitals or slight distortion can give a site a gradient or an asymmetry that the structure's symmetry forbids. Where it makes a site's atoms differ, the largest is given. An NQR line leaves out the hyperfine field of that order, which would split it.", "The remaining notes are on the crystal's structure and ground state.", "r²SCAN puts the magnetic metals Cr, Fe and Co too low in energy beside many of their compounds, so one that has been made can seem unstable, most of all where that element is among its competing phases.", "r²SCAN can give a metal moments that are too large, or that the real one lacks, and can choose the wrong order."], "caution": "Some of these results are doubtful; see the notes after them.", "structure": {"cell": {"a": 7.337, "c": 4.237}, "sites": [["Y", "3f", 0.406, 0, 0], ["Fe", "1a", 0, 0, 0], ["In", "3g", 0.7604, 0, 0.5], ["Ge", "2d", "1/3", "2/3", 0.5]], "relaxed_in": "r²SCAN", "starting_structure": "a calculated one from the Alexandria database"}, "values": {"sites": {"Y": {"Vzz_1e21_V_per_m2": 1.2, "asymmetry": 0.76}, "Fe": {"Vzz_1e21_V_per_m2": -1.1, "asymmetry": 0.0}, "In": {"Vzz_1e21_V_per_m2": -13.6, "asymmetry": 0.14, "Vzz_axis": "along c", "isotope": "115In", "quadrupole_coupling_size_MHz": 254, "highest_NQR_line_MHz": 42.3}, "Ge": {"Vzz_1e21_V_per_m2": -8.48, "asymmetry": 0.0, "isotope": "73Ge", "quadrupole_coupling_size_MHz": 40.2, "highest_NQR_line_MHz": 6.7}}}, "ground_state": {"method": "r²SCAN", "program": "dft", "energy_above_hull_meV_per_atom": 70, "magnetic_order": "antiferromagnetic"}, "notes_on_the_results": {"notes": ["By Löwdin's projections, In's p orbital along the axis of Vzz holds 0.94 electrons, and the two across it 0.68 each on average. These counts move charge from anions to cations, so they compare only between sites with like neighbours, and to about 0.03 electron. In our tests such counts followed large changes of a gradient, but not always those of about 10%.", "At Y, Fe and Ge, a coarser mesh of k-points may change the gradient by up to a quarter, or by 0.04 × 10²¹ V/m² where it is small."]}, "run_times": {"this_property": ["r²SCAN single point with electric field gradients, 2 runs (18 atoms, spin-polarised): 65 s (294 k-points) and 2.1 min (648 k-points) on 16 vCPUs (AMD EPYC).", "r²SCAN single point (18 atoms, 294 k-points, spin-polarised): 99 s on 16 vCPUs (AMD EPYC).", "Together these used 77 vCPU-minutes."]}}